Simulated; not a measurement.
{"formula": "Li4Ti3S8", "space_group": "R-3m", "property": "band gap", "method": {"name": "HSE06, without phonons or spin–orbit coupling, but for the values that name the coupling", "program": "dft", "known_error": "In our tests on 150 semiconductors to which it gave 1 to 4 eV, HSE06 missed the measured gap by 0.3 eV on average, and was up to about 1 eV too narrow in ionic ones."}, "values": {"band_gap_eV": 1.01, "gap_type": "direct", "valence_top_at": "Γ", "conduction_bottom_at": "Γ", "least_direct_gap_eV": 1.01, "band_gap_with_spin_orbit_eV": 0.97}, "structure": {"cell": {"a": 7.039, "c": 19.112}, "sites": [["Li", "3a", 0, 0, 0], ["Li", "3b", 0, 0, 0.5], ["Li", "6c", 0, 0, 0.3635], ["Ti", "9d", 0.5, 0, 0.5], ["S", "6c", 0, 0, 0.2384], ["S", "18h", 0.1597, 0.8403, 0.0939]], "relaxed_in": "r²SCAN", "starting_structure": "a calculated one from the Alexandria database"}, "ground_state": {"method": "r²SCAN", "program": "dft", "energy_above_hull_meV_per_atom": 36, "band_gap_eV": 0.46, "magnetic_order": "none"}, "notes_on_the_results": {"notes": ["The gap with spin–orbit coupling is HSE06's, less the 0.04 eV that the coupling takes from the gap in r²SCAN on this structure."]}, "run_times": {"this_property": ["HSE06 single point with band energies (15 atoms, 4×4×4 k-mesh, bands at 2 k-points): 24 s on 16 vCPUs (Intel Xeon).", "r²SCAN+SOC single point with band energies (15 atoms, 4×4×4 k-mesh, with a search for the band edges over many further k-points): 9 s on 16 vCPUs (Intel Xeon).", "Together these used 8.8 vCPU-minutes.", "Of these, the runs added for a study of the band edges with spin–orbit coupling (methods run: r²SCAN+SOC) used 2.4 vCPU-minutes.", "A calculation may also rest on runs that weren't added for it."]}}